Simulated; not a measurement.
{"material": "Tl on β-Ga₂O₃(010)", "family": "contacts to zinc oxide and gallium oxide", "design": {"semiconductor": "beta-Ga2O3", "face": "(010)", "contact": "Tl"}, "name": "Tl on β-Ga₂O₃(010)", "semiconductor": "beta-Ga2O3", "semiconductor_face": "(010)", "contact": "Tl", "contact_structure": "hcp", "contact_space_group": "P6_3/mmc", "spin": "none, so any magnetic order is left out", "terminating_element": null, "segregated_element": null, "method": "Periodic cells of alternating semiconductor and contact, each with two interfaces and its own orientation of the contact, which takes the strain. The learned potential PET-MAD chose each cell's endings and arrangement. The DFT code then relaxed all but the semiconductor's middle in r²SCAN (PAW, 480 eV). A barrier joins r²SCAN's Fermi level to the bulk's HSE06 band edges through the electrostatic potential in that middle. It and the interface energy are means of the cell's two interfaces. The interface energy is against the bulk semiconductor and the strained contact, whose strain energy is the learned potential's, at the chemical potentials given, which are in the middle of any range that is left free, and against the pure element for any added atoms. That with no reservoir has each cell at the potentials that favour it least, of those that the two crystals allow. A relaxation has settled once its forces are under 0.12 eV/Å and the next step promises under 0.03 eV, or once they are under 0.35 eV/Å and two steps have gained under 0.03 eV.", "check_against_measurements": {"summary": "This method failed its comparison with measurements on such contacts. Against published electron barriers of 28 contacts on ZnO and β-Ga₂O₃, it was 0.57 eV off (root mean square), and 0.28 eV too low on average. The difference between two contacts was 0.75 eV off, which is worse than the 0.25 eV of predicting none, as it makes barriers vary with the metal far more than measured ones do. Compounds and interface energies are unchecked. That comparison came before the search was made to favour stoichiometric faces, and a rerun of most of its cases was still worse than predicting none. The calculated gaps of ZnO and β-Ga₂O₃ are only 2.50 and 4.19 eV, against a measured 3.35 (as quoted in Allen's thesis, University of Canterbury, 2008) and 4.88 (as quoted by Mock et al., Physical Review B 96, 245205, 2017), so hole barriers are probably too low. So these values are this method's, and aren't known to be a real contact's.", "properties": {}}, "notes": ["with one cell, the barrier is that of the arrangement found, and another search could give a different one", "every interface is clean and at 0 K; the search lets the outer 3 to 4 Å of each crystal mix, which for a reactive metal can take up most or all of the contact, as that may be only 11 Å thick", "the search is short and can miss the lowest arrangement, and the barriers have no image lowering or band bending", "the k-mesh is shifted to leave out the zone's centre, so states at a band's very edge aren't sampled; a negative barrier means that the Fermi level lies in the band, and its size is rough", "in choosing the cells, any more or less O than a stoichiometric face has was priced at whichever end of the semiconductor's range of chemical potentials favours it least"], "caution": "Some of these results are doubtful; see the notes after them.", "electron_barrier_eV": 0.82, "hole_barrier_eV": 3.37, "hse06_band_gap_eV": 4.19, "interface_energy_J_per_m2": 1.51, "interface_energy_with_no_reservoir_J_per_m2": 1.51, "values_are": "means over the cells", "cells_without_a_result": 0, "barrier_standard_error_eV": 0.27, "barrier_standard_error_is": "from the 0.27 eV by which such a contact's cells usually scatter", "chemical_potentials_against_the_elements_eV": {"Ga": -2.61, "O": -1.74, "Tl": 0.0}, "cells": [{"contact_face": "(0001)", "contact_strains_percent": [-3.8, -5.1], "area_angstrom2": 69.1, "formula": "Ga68O102Tl42", "electron_barrier_eV": 0.82, "hole_barrier_eV": 3.37, "interface_energy_J_per_m2": 1.51, "k_mesh": [6, 2, 1], "largest_force_eV_per_angstrom": 0.118, "relaxation_settled": true, "thickest_mixed_layer_angstrom": 0.0, "contact_atoms": 42, "contact_atoms_over_3.6_angstrom_from_the_semiconductors": 32, "structure_from_the_learned_potential": {"lattice_angstrom": [[5.808, 0.0, 0.0], [2.884, 11.902, 0.0], [-2.128, 3.427, 44.46]], "species": ["Tl", "Tl", "Tl", "Tl", "Tl", "Tl", "Tl", "Tl", "Tl", "Tl", "Tl", "Tl", "Tl", "Tl", "Ga", "Ga", "O", "O", "O", "O", "O", "O", "Ga", "Ga", "O", "O", "Ga", "Ga", "Ga", "Ga", "O", "O", "O", "O", "Ga", "Ga", "O", "O", "O", "O", "O", "O", "Ga", "Ga", "O", "O", "O", "Ga", "O", "Ga", "Ga", "Ga", "O", "O", "Ga", "Ga", "Ga", "Ga", "O", "O", "O", "O", "O", "O", "Ga", "Ga", "Ga", "Ga", "O", "O", "O", "O", "O", "O", "Ga", "Ga", "Ga", "Ga", "O", "O", "O", "O", "O", "O", "Ga", "Ga", "Ga", "Ga", "O", "O", "O", "O", "O", "O", "Ga", "Ga", "Ga", "Ga", "O", "O", "O", "O", "O", "O", "Ga", "Ga", "Ga", "Ga", "O", "O", "O", "O", "O", "O", "Ga", "Ga", "Ga", "Ga", "O", "O", "O", "O", "O", "O", "Ga", "Ga", "Ga", "Ga", "O", "O", "O", "O", "O", "O", "Ga", "Ga", "Ga", "Ga", "O", "O", "O", "O", "O", "O", "O", "O", "Ga", "Ga", "O", "Ga", "O", "Ga", "O", "O", "Ga", "Ga", "O", "O", "O", "O", "O", "Ga", "O", "Ga", "O", "O", "O", "O", "Ga", "Ga", "Ga", "Ga", "O", "O", "Ga", "Ga", "O", "O", "O", "O", "O", "O", "Ga", "Ga", "Tl", "Tl", "Tl", "Tl", "Tl", "Tl", "Tl", "Tl", "Tl", "Tl", "Tl", "Tl", "Tl", "Tl", "Tl", "Tl", "Tl", "Tl", "Tl", "Tl", "Tl", "Tl", "Tl", "Tl", "Tl", "Tl", "Tl", "Tl"], "cartesian_positions_angstrom": [[3.539, 5.927, -17.918], [3.468, 9.386, -17.875], [3.437, 2.451, -17.816], [6.357, 10.903, -17.762], [0.547, 0.904, -17.784], [6.505, 7.579, -17.763], [6.478, 4.244, -17.703], [4.401, 7.704, -15.144], [4.351, 11.203, -15.097], [4.293, 0.69, -15.082], [4.284, 4.203, -15.093], [1.448, 5.951, -14.264], [7.408, 9.421, -14.263], [1.285, 2.463, -14.258], [4.368, 1.161, -12.306], [4.315, 10.736, -12.31], [5.824, 9.601, -12.226], [5.811, 6.03, -12.234], [2.881, 5.874, -12.23], [2.859, 2.296, -12.212], [5.941, 2.07, -12.178], [2.744, 9.826, -12.175], [3.014, 4.104, -11.801], [5.671, 7.799, -11.8], [4.281, 0.061, -10.796], [4.41, 11.838, -10.801], [5.836, 4.983, -10.695], [2.852, 6.918, -10.691], [1.32, 1.874, -10.703], [7.37, 10.025, -10.7], [1.545, 3.912, -10.593], [7.141, 7.989, -10.593], [4.292, 4.021, -10.483], [4.396, 7.882, -10.481], [4.337, 1.047, -9.201], [4.353, 10.854, -9.204], [2.765, 2.06, -9.191], [5.925, 9.84, -9.192], [5.972, 1.878, -9.165], [2.718, 10.021, -9.161], [2.83, 5.961, -9.105], [5.861, 5.94, -9.108], [2.994, 4.038, -8.986], [5.696, 7.862, -8.987], [4.291, 0.064, -7.642], [4.404, 11.837, -7.644], [7.118, 8.044, -7.602], [2.878, 7.031, -7.599], [1.572, 3.856, -7.602], [5.813, 4.87, -7.601], [1.345, 1.85, -7.608], [7.345, 10.051, -7.605], [4.217, 3.968, -7.544], [4.473, 7.934, -7.544], [4.347, 10.833, -6.087], [4.344, 1.07, -6.086], [2.979, 4.054, -6.035], [5.711, 7.846, -6.036], [2.731, 9.962, -6.095], [5.96, 1.94, -6.096], [5.931, 9.845, -6.1], [2.76, 2.056, -6.099], [2.838, 5.992, -6.086], [5.857, 5.909, -6.088], [5.802, 4.873, -4.557], [2.89, 7.029, -4.557], [7.328, 10.013, -4.557], [1.364, 1.888, -4.557], [4.192, 3.996, -4.557], [4.5, 7.906, -4.557], [1.58, 3.888, -4.557], [7.111, 8.013, -4.557], [4.309, 0.045, -4.557], [4.382, 11.857, -4.557], [4.339, 10.824, -3.038], [4.352, 1.078, -3.038], [2.982, 4.062, -3.038], [5.709, 7.839, -3.038], [2.729, 9.947, -3.038], [5.962, 1.955, -3.038], [5.926, 9.839, -3.038], [2.766, 2.062, -3.038], [2.847, 5.996, -3.038], [5.844, 5.906, -3.038], [5.802, 4.873, -1.519], [2.89, 7.029, -1.519], [7.328, 10.013, -1.519], [1.364, 1.888, -1.519], [4.192, 3.996, -1.519], [4.5, 7.906, -1.519], [1.58, 3.888, -1.519], [7.111, 8.013, -1.519], [4.309, 0.045, -1.519], [4.382, 11.857, -1.519], [4.339, 10.824, 0.0], [4.352, 1.078, 0.0], [2.982, 4.062, 0.0], [5.709, 7.839, 0.0], [2.729, 9.947, 0.0], [5.962, 1.955, 0.0], [5.926, 9.839, 0.0], [2.766, 2.062, 0.0], [2.847, 5.996, 0.0], [5.844, 5.906, 0.0], [5.802, 4.873, 1.519], [2.89, 7.029, 1.519], [7.328, 10.013, 1.519], [1.364, 1.888, 1.519], [4.192, 3.996, 1.519], [4.5, 7.906, 1.519], [1.58, 3.888, 1.519], [7.111, 8.013, 1.519], [4.309, 0.045, 1.519], [4.382, 11.857, 1.519], [4.339, 10.824, 3.038], [4.352, 1.078, 3.038], [2.982, 4.062, 3.038], [5.709, 7.839, 3.038], [2.729, 9.947, 3.038], [5.962, 1.955, 3.038], [5.926, 9.839, 3.038], [2.766, 2.062, 3.038], [2.847, 5.996, 3.038], [5.844, 5.906, 3.038], [5.802, 4.873, 4.557], [2.89, 7.029, 4.557], [7.328, 10.013, 4.557], [1.364, 1.888, 4.557], [4.192, 3.996, 4.557], [4.5, 7.906, 4.557], [1.58, 3.888, 4.557], [7.111, 8.013, 4.557], [4.309, 0.045, 4.557], [4.382, 11.857, 4.557], [4.347, 10.833, 6.086], [4.345, 1.069, 6.087], [2.98, 4.055, 6.036], [5.712, 7.848, 6.035], [2.731, 9.964, 6.096], [5.96, 1.94, 6.095], [5.931, 9.846, 6.1], [2.761, 2.056, 6.101], [2.839, 5.992, 6.088], [5.858, 5.911, 6.086], [4.474, 7.934, 7.543], [4.218, 3.969, 7.545], [1.346, 1.852, 7.606], [7.346, 10.051, 7.608], [1.573, 3.857, 7.603], [5.814, 4.872, 7.598], [7.12, 8.045, 7.604], [2.879, 7.03, 7.601], [4.404, 11.839, 7.643], [4.293, 0.065, 7.645], [2.996, 4.039, 8.988], [5.698, 7.865, 8.986], [5.864, 5.942, 9.104], [2.833, 5.962, 9.109], [2.719, 10.026, 9.164], [5.975, 1.88, 9.163], [2.769, 2.061, 9.194], [4.354, 10.856, 9.202], [5.926, 9.844, 9.191], [4.341, 1.048, 9.204], [4.402, 7.88, 10.481], [4.293, 4.024, 10.484], [1.55, 3.915, 10.593], [7.146, 7.99, 10.595], [1.326, 1.878, 10.7], [7.372, 10.027, 10.702], [5.838, 4.985, 10.69], [2.856, 6.92, 10.696], [4.414, 11.842, 10.799], [4.286, 0.064, 10.802], [5.676, 7.801, 11.802], [3.018, 4.107, 11.804], [5.95, 2.074, 12.176], [2.752, 9.827, 12.175], [5.816, 6.03, 12.227], [5.832, 9.607, 12.219], [2.868, 2.302, 12.221], [2.887, 5.877, 12.237], [4.321, 10.738, 12.305], [4.376, 1.17, 12.308], [7.408, 9.413, 14.254], [7.234, 5.934, 14.261], [1.285, 2.464, 14.261], [4.413, 7.692, 15.101], [4.329, 0.664, 15.071], [4.39, 11.204, 15.082], [4.284, 4.188, 15.13], [2.23, 7.628, 17.708], [2.202, 4.3, 17.763], [2.359, 0.978, 17.762], [8.167, 10.974, 17.771], [5.24, 2.493, 17.843], [5.277, 9.432, 17.823], [5.168, 5.954, 17.919], [4.366, 0.832, 20.721], [4.342, 11.086, 20.655], [7.228, 9.334, 20.889], [4.284, 4.246, 20.722], [1.419, 2.604, 20.817], [4.284, 7.701, 20.674], [7.226, 5.978, 20.752], [2.307, 0.816, 23.625], [8.134, 11.072, 23.732], [5.19, 9.344, 23.71], [2.269, 4.236, 23.8], [5.173, 2.587, 23.728], [2.326, 7.619, 23.795], [5.192, 5.989, 23.576]]}, "structure_relaxed_in_r2scan": {"lattice_angstrom": [[5.808, 0.0, 0.0], [2.884, 11.902, 0.0], [-1.941, 3.318, 44.342]], "species": ["Tl", "Tl", "Tl", "Tl", "Tl", "Tl", "Tl", "Tl", "Tl", "Tl", "Tl", "Tl", "Tl", "Tl", "Ga", "Ga", "O", "O", "O", "O", "O", "O", "Ga", "Ga", "O", "O", "Ga", "Ga", "Ga", "Ga", "O", "O", "O", "O", "Ga", "Ga", "O", "O", "O", "O", "O", "O", "Ga", "Ga", "O", "O", "O", "Ga", "O", "Ga", "Ga", "Ga", "O", "O", "Ga", "Ga", "Ga", "Ga", "O", "O", "O", "O", "O", "O", "Ga", "Ga", "Ga", "Ga", "O", "O", "O", "O", "O", "O", "Ga", "Ga", "Ga", "Ga", "O", "O", "O", "O", "O", "O", "Ga", "Ga", "Ga", "Ga", "O", "O", "O", "O", "O", "O", "Ga", "Ga", "Ga", "Ga", "O", "O", "O", "O", "O", "O", "Ga", "Ga", "Ga", "Ga", "O", "O", "O", "O", "O", "O", "Ga", "Ga", "Ga", "Ga", "O", "O", "O", "O", "O", "O", "Ga", "Ga", "Ga", "Ga", "O", "O", "O", "O", "O", "O", "Ga", "Ga", "Ga", "Ga", "O", "O", "O", "O", "O", "O", "O", "O", "Ga", "Ga", "O", "Ga", "O", "Ga", "O", "O", "Ga", "Ga", "O", "O", "O", "O", "O", "Ga", "O", "Ga", "O", "O", "O", "O", "Ga", "Ga", "Ga", "Ga", "O", "O", "Ga", "Ga", "O", "O", "O", "O", "O", "O", "Ga", "Ga", "Tl", "Tl", "Tl", "Tl", "Tl", "Tl", "Tl", "Tl", "Tl", "Tl", "Tl", "Tl", "Tl", "Tl", "Tl", "Tl", "Tl", "Tl", "Tl", "Tl", "Tl", "Tl", "Tl", "Tl", "Tl", "Tl", "Tl", "Tl"], "cartesian_positions_angstrom": [[3.255, 6.017, -17.925], [3.156, 9.38, -17.822], [3.232, 2.528, -17.826], [6.234, 10.971, -17.538], [0.438, 0.917, -17.622], [6.242, 7.727, -18.232], [6.239, 4.29, -17.879], [4.687, 7.719, -15.384], [4.458, 11.082, -15.041], [4.435, 0.721, -15.042], [4.282, 4.201, -15.176], [1.555, 5.972, -14.288], [7.561, 9.357, -14.243], [1.29, 2.491, -14.254], [4.351, 1.135, -12.319], [4.354, 10.757, -12.316], [5.875, 9.605, -12.186], [5.843, 6.036, -12.238], [2.907, 5.868, -12.211], [2.841, 2.279, -12.153], [5.915, 2.081, -12.162], [2.811, 9.785, -12.124], [3.022, 4.093, -11.797], [5.697, 7.8, -11.803], [4.296, 0.045, -10.786], [4.414, 11.845, -10.782], [5.844, 4.994, -10.698], [2.871, 6.916, -10.681], [1.318, 1.88, -10.718], [7.386, 10.012, -10.709], [1.558, 3.924, -10.566], [7.15, 7.974, -10.556], [4.298, 4.033, -10.473], [4.423, 7.864, -10.474], [4.347, 1.043, -9.211], [4.355, 10.853, -9.207], [2.774, 2.058, -9.155], [5.931, 9.841, -9.156], [5.98, 1.879, -9.157], [2.724, 10.015, -9.148], [2.842, 5.96, -9.09], [5.867, 5.937, -9.095], [3.001, 4.036, -8.993], [5.707, 7.86, -8.991], [4.3, 0.062, -7.642], [4.4, 11.838, -7.64], [7.121, 8.037, -7.577], [2.885, 7.024, -7.594], [1.58, 3.862, -7.581], [5.816, 4.875, -7.599], [1.357, 1.853, -7.619], [7.343, 10.047, -7.616], [4.22, 3.974, -7.534], [4.481, 7.925, -7.535], [4.346, 10.834, -6.095], [4.35, 1.066, -6.096], [2.978, 4.049, -6.046], [5.717, 7.85, -6.044], [2.726, 9.971, -6.086], [5.97, 1.928, -6.09], [5.933, 9.85, -6.08], [2.763, 2.05, -6.079], [2.841, 5.989, -6.075], [5.855, 5.91, -6.077], [5.802, 4.873, -4.557], [2.89, 7.029, -4.557], [7.328, 10.013, -4.557], [1.364, 1.888, -4.557], [4.192, 3.996, -4.557], [4.5, 7.906, -4.557], [1.58, 3.888, -4.557], [7.111, 8.013, -4.557], [4.309, 0.045, -4.557], [4.382, 11.857, -4.557], [4.339, 10.824, -3.038], [4.352, 1.078, -3.038], [2.982, 4.062, -3.038], [5.709, 7.839, -3.038], [2.729, 9.947, -3.038], [5.962, 1.955, -3.038], [5.926, 9.839, -3.038], [2.766, 2.062, -3.038], [2.847, 5.996, -3.038], [5.844, 5.906, -3.038], [5.802, 4.873, -1.519], [2.89, 7.029, -1.519], [7.328, 10.013, -1.519], [1.364, 1.888, -1.519], [4.192, 3.996, -1.519], [4.5, 7.906, -1.519], [1.58, 3.888, -1.519], [7.111, 8.013, -1.519], [4.309, 0.045, -1.519], [4.382, 11.857, -1.519], [4.339, 10.824, 0.0], [4.352, 1.078, 0.0], [2.982, 4.062, 0.0], [5.709, 7.839, 0.0], [2.729, 9.947, 0.0], [5.962, 1.955, 0.0], [5.926, 9.839, 0.0], [2.766, 2.062, 0.0], [2.847, 5.996, 0.0], [5.844, 5.906, 0.0], [5.802, 4.873, 1.519], [2.89, 7.029, 1.519], [7.328, 10.013, 1.519], [1.364, 1.888, 1.519], [4.192, 3.996, 1.519], [4.5, 7.906, 1.519], [1.58, 3.888, 1.519], [7.111, 8.013, 1.519], [4.309, 0.045, 1.519], [4.382, 11.857, 1.519], [4.339, 10.824, 3.038], [4.352, 1.078, 3.038], [2.982, 4.062, 3.038], [5.709, 7.839, 3.038], [2.729, 9.947, 3.038], [5.962, 1.955, 3.038], [5.926, 9.839, 3.038], [2.766, 2.062, 3.038], [2.847, 5.996, 3.038], [5.844, 5.906, 3.038], [5.802, 4.873, 4.557], [2.89, 7.029, 4.557], [7.328, 10.013, 4.557], [1.364, 1.888, 4.557], [4.192, 3.996, 4.557], [4.5, 7.906, 4.557], [1.58, 3.888, 4.557], [7.111, 8.013, 4.557], [4.309, 0.045, 4.557], [4.382, 11.857, 4.557], [4.341, 10.836, 6.096], [4.346, 1.068, 6.094], [2.975, 4.052, 6.044], [5.713, 7.853, 6.046], [2.722, 9.973, 6.09], [5.965, 1.931, 6.086], [5.928, 9.852, 6.079], [2.759, 2.052, 6.079], [2.836, 5.992, 6.077], [5.851, 5.913, 6.075], [4.471, 7.928, 7.533], [4.21, 3.977, 7.535], [1.348, 1.856, 7.615], [7.335, 10.049, 7.618], [1.57, 3.866, 7.576], [5.806, 4.878, 7.594], [7.112, 8.04, 7.581], [2.875, 7.027, 7.598], [4.391, 11.84, 7.641], [4.291, 0.064, 7.64], [2.984, 4.042, 8.991], [5.69, 7.866, 8.992], [5.848, 5.942, 9.09], [2.825, 5.965, 9.095], [2.71, 10.023, 9.157], [5.968, 1.887, 9.147], [2.761, 2.062, 9.156], [4.344, 10.859, 9.21], [5.917, 9.844, 9.154], [4.336, 1.049, 9.206], [4.392, 7.869, 10.472], [4.267, 4.038, 10.475], [1.541, 3.928, 10.556], [7.134, 7.977, 10.566], [1.306, 1.89, 10.708], [7.373, 10.021, 10.717], [5.82, 4.986, 10.681], [2.847, 6.907, 10.697], [4.395, 11.856, 10.786], [4.277, 0.056, 10.78], [5.669, 7.808, 11.796], [2.994, 4.102, 11.804], [5.88, 2.117, 12.122], [2.775, 9.82, 12.162], [5.783, 6.034, 12.211], [5.849, 9.621, 12.153], [2.816, 2.297, 12.185], [2.848, 5.866, 12.238], [4.339, 10.766, 12.318], [4.337, 1.145, 12.312], [7.401, 9.402, 14.253], [7.136, 5.93, 14.289], [1.126, 2.544, 14.243], [4.41, 7.695, 15.194], [4.227, 0.819, 15.031], [4.255, 11.165, 15.041], [4.005, 4.176, 15.382], [2.429, 7.617, 17.891], [2.418, 4.187, 18.218], [2.43, 0.935, 17.51], [8.22, 10.987, 17.603], [5.511, 2.518, 17.841], [5.428, 9.38, 17.862], [5.402, 5.888, 17.93], [4.058, 0.984, 20.272], [4.104, 11.176, 20.337], [7.035, 9.483, 20.872], [4.041, 4.264, 20.918], [1.056, 2.639, 21.116], [4.137, 7.764, 20.693], [7.082, 6.058, 20.749], [2.696, 0.729, 23.219], [8.406, 11.01, 23.435], [5.37, 9.206, 23.594], [2.531, 4.088, 24.002], [5.498, 2.379, 24.06], [2.509, 7.502, 23.678], [5.421, 5.789, 23.488]]}}], "notes_on_the_results": {"notes": ["the valence edge is the highest level on the k-mesh, without spin–orbit coupling, so the gap and the hole barrier may be a little over this method's converged values"]}, "run_times": ["structure search with the learned potential PET-MAD (212 atoms): 1,095 s on 16 vCPUs (AMD EPYC).", "r²SCAN relaxation (212 atoms): 676 s on 16 vCPUs (AMD EPYC).", "r²SCAN single point (212 atoms): 3,191 s on 16 vCPUs (Intel Xeon)."]}